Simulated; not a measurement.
{"formula": "K3AmSi2O7", "space_group": "Cmcm", "property": "a calculation that gave no result", "of": {"calculation": "an absorption spectrum", "settings": {"gap": "HSE06", "wavelength": 589, "thickness": 500}}, "method": {"name": "an absorption spectrum, for the crystal as relaxed in r²SCAN", "program": "dft"}, "notes": ["The remaining notes are on the crystal's structure and ground state.", "Nearly all the compounds of Am from which the hull is built are copies of like elements' compounds, so a missing competing phase is likelier than usual.", "A partly filled 5f shell has several states in r²SCAN, and a calculation can end in one that is up to 0.1 eV per atom above the lowest, with another gap and another ranking of the magnetic orders. An order of the 5f electrons can distort a crystal far more here than it really does: in our tests it strained a cubic one by 3.5%. In our tests against measurement, r²SCAN bound trivalent americium too weakly, by about 0.8 eV for each Am atom, and tetravalent by 0.4. So it can make americium divalent where it really isn't.", "The ground state's moments on americium are the spins alone, without the orbital moments that spin–orbit coupling brings. In trivalent americium, the usual kind, the orbital moment cancels the spin, so americium may really have no moment.", "With moments on an open 5f shell, the gap in r²SCAN was typically one to two thirds of HSE06's in our tests, both without spin–orbit coupling, which may narrow them.", "With spin–orbit coupling a gap in r²SCAN is usually too narrow, so it needn't be nearer the real one than the gap without.", "r²SCAN can choose the wrong magnetic order, or give one to a crystal that really has none."], "caution": "The crystal's structure or ground state is in some doubt; see the notes after the results.", "structure": {"cell": {"a": 5.831, "b": 10.147, "c": 14.231}, "sites": [["K", "4c", 0, 0.0254, 0.25], ["K", "8f", 0, 0.3245, 0.5927], ["Am", "4a", 0, 0, 0], ["Si", "8f", 0, 0.3418, 0.136], ["O", "4c", 0, 0.3074, 0.25], ["O", "8f", 0, 0.1999, 0.0831], ["O", "16h", 0.2286, 0.4251, 0.1096]], "relaxed_in": "r²SCAN", "starting_structure": "a guess, made by putting other elements into another crystal's structure, with its cell estimated from like compounds, by learned potentials and a fit to DFT's volumes"}, "ground_state": {"method": "r²SCAN", "program": "dft", "energy_above_hull_meV_per_atom": 6, "magnetic_order": "ferromagnetic", "kind_of_order_is_decided_in_this_method": false}, "notes_on_the_results": {"notes": ["The electrons settled in another state when the spectrum was calculated.", "The remaining notes are on the crystal's structure and ground state.", "The crystal's relaxation began in space group P6_3/mmc with 26 atoms in the primitive cell, and didn't keep that symmetry.", "The crystal lies 6 meV per atom above another structure of this formula, one built by analogy with a form of K₃SmSi₂O₇, in space group P6_3/mcm.", "The magnetic order is undecided, since the lowest states are too close to rank with confidence."]}, "run_times": {"this_calculation": ["r²SCAN single point with independent-particle optics (26 atoms, 147 k-points, 1 k-point for the optics, 59 empty bands, spin-polarised): 2.0 min on 16 vCPUs (Intel Xeon)."]}}